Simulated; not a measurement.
{"formula": "Hf2ZnSb3", "space_group": "P-4m2", "property": "plasma frequency and Fermi velocity", "method": {"name": "r²SCAN", "program": "The DFT code and BoltzTraP2 26.3.1", "known_error": "In our tests on 28 metals, its plasma frequencies missed the measured ones by 13% in the median and were mostly too high, most of all in the magnets Fe and FeSn, at 1.7 and 2.6 times the measured."}, "notes": ["BoltzTraP2 interpolated the bands from 385 irreducible k-points. The sums over the Fermi surface are at 300 K, without spin–orbit coupling. The plasma frequency is Drude's, unscreened. All electrons are taken to have one mean free path λ, which isn't calculated. Correlations that make electrons heavier are left out."], "structure": {"cell": {"a": 3.93, "c": 8.585}, "sites": [["Hf", "2g", 0, 0.5, 0.2653], ["Zn", "1a", 0, 0, 0], ["Sb", "1b", 0.5, 0.5, 0], ["Sb", "2g", 0, 0.5, 0.6244]], "relaxed_in": "r²SCAN", "starting_structure": "a calculated one, made by putting other elements into a structure from the Materials Project or the Crystallography Open Database and relaxing it with the learned potential PET-OMat"}, "values": {"plasma_frequency_eV": 3.94, "rms_fermi_velocity_1e5_m_per_s": 5.49, "resistivity_times_mean_free_path_1e-16_ohm_m2": 18.7, "lowest_plasma_frequency_eV": 2.58, "highest_plasma_frequency_eV": 4.47, "resistivity_times_mean_free_path_along_best_axis_1e-16_ohm_m2": 15.0, "resistivity_times_mean_free_path_along_worst_axis_1e-16_ohm_m2": 36.9}, "ground_state": {"method": "r²SCAN", "program": "dft", "energy_above_hull_meV_per_atom": 0, "magnetic_order": "none"}, "notes_on_the_results": {"notes": ["The plasma frequency is 4.47 eV in the ab plane and 2.58 along c, with a root mean square of 3.94. On their own k-mesh, these sums have 0.44 states per eV and atom at the Fermi level.", "The resistivity times λ is 15.0 × 10⁻¹⁶ Ω m² in the ab plane and 36.9 along c, with a harmonic mean of 18.7."]}, "run_times": {"this_property": ["r²SCAN single point with band energies, 2 runs (6 atoms, 384 k-points): 18 s (bands at 72 k-points) and 31 s (bands at 164 k-points) on 4 vCPUs (AMD EPYC).", "r²SCAN single point with band energies, 3 runs (6 atoms, 384 k-points): from 9 s (bands at 385 k-points) to 14 s (bands at 320 k-points) on 16 vCPUs (AMD EPYC), summing to 37 s.", "BoltzTraP2, band interpolation and Boltzmann transport, 3 runs (6 atoms, 4 bands): from 4 s (72 irreducible k-points) to 6 s (385 irreducible k-points) on 4 vCPUs (AMD EPYC), summing to 15 s.", "Together these used 14 vCPU-minutes."]}}